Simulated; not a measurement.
{"formula": "MnNiAu", "space_group": "Imm2", "property": "magnetic ground state among collinear orders", "method": {"name": "r²SCAN", "program": "dft", "known_error": "On metals of V to Ni other than oxides and halides in our tests, it told rightly whether a magnet has a net moment or is an antiferromagnet in 82 of 96, made strong magnets' net moments 14% too large on average, and gave moments to 13 of 22 that have no magnetic order. Its competing phases and elements may have used any of our builds. Put on one zero, their energies agreed within 0.13 meV per atom in nine of ten, but about one magnetic run in fifty ended in another state."}, "notes": ["The moments are spins alone, and a site's is that within a sphere whose radius is about 0.4 of its atom's shortest bond.", "The values with spin–orbit coupling rest on a further run, with no atom moved and the spins started along c. All the others leave it out.", "Plain r²SCAN's moments in the antiferromagnetic metals that we tested were about right where the measured ones are large, but 1 to 2 μB too high where those are about 2 μB or less. Plain r²SCAN also gives moments, small or large, to many metals that have no magnetic order.", "r²SCAN's large moments on Mn made several metals' volumes over 5% too large in our tests."], "caution": "Some of these results are doubtful; see the notes after them.", "values": {"magnetic_order": "antiferromagnetic", "kind_of_order_is_decided_in_this_method": true, "net_moment_μB_per_formula_unit": 0.0, "site_moments_μB": {"Mn": [3.85, -3.85], "Ni": [0.65, -0.65], "Au": [0.06, -0.06]}, "with_spin_orbit": {"sizes_of_spin_moments_μB": {"Mn": 3.85, "Ni": 0.65}}, "without_it_on_the_same_k_points": {"sizes_of_spin_moments_μB": {"Mn": 3.86, "Ni": 0.66}}, "list_of_orders": [{"order": "the ground state's order (spins opposed in none of the Mn–Mn pairs at 2.93 Å, none at 3.29 Å and all at 4.90 Å)", "energy_meV_per_magnetic_atom": -8.6}, {"order": "parallel spins", "energy_meV_per_magnetic_atom": 0}, {"order": "spins opposed in half of the Mn–Mn pairs at 2.93 Å, none at 3.29 Å and 3/4 at 4.90 Å", "energy_meV_per_magnetic_atom": 17.0}, {"order": "spins opposed in all of the Mn–Mn pairs at 2.93 Å, none at 3.29 Å and half at 4.90 Å", "energy_meV_per_magnetic_atom": 18.4}]}, "structure": {"cell": {"a": 2.944, "b": 3.4, "c": 8.469}, "sites": [["Mn", "2a", 0, 0, 0], ["Ni", "2a", 0, 0, 0.357], ["Au", "2a", 0, 0, 0.6807]], "relaxed_in": "r²SCAN", "starting_structure": "a calculated one from the Alexandria database"}, "ground_state": {"method": "r²SCAN", "program": "dft", "energy_above_hull_meV_per_atom": 97}, "notes_on_the_results": {"notes": ["By their coarse meshes of k-points, the list's energies can be several meV off.", "Spins are parallel out to 2.94 Å, and opposed in all of the Mn–Ni pairs at 3.02 Å and in none of the Mn–Mn pairs at 3.40 Å. The spins form (001) layers 1.2 to 3.0 Å apart, two up and two down.", "This is the lowest state found from nine collinear starts. The list's distances and energies, per Mn or Ni atom, are from rougher runs with fewer k-points, on the structure to which parallel spins first relaxed. With the two compared states relaxed and with the full k-points, this state lies 16.7 meV per Mn or Ni atom below parallel spins. The list leaves out further states, from +22 up."]}}